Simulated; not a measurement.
{"fragment": "IrO3", "formula": "IrO3", "face": "Ir(211)", "about": "Part of a network of reactions for the thermal atomic layer deposition of Ir on itself. The slab was cut from the crystal at rev-vdW-DF2's lattice (a = 3.859 Å), and is 8.5 Å thick, with its lowest 50% of atoms held. It has (111) terraces three atoms wide, between (100) steps. In rev-vdW-DF2's tests of this slab with Cl, CO and an adatom, a finer k-mesh than the energies' moved an energy of adsorption by up to 0.008 eV (0.4%), a wider cell (where the site was the same) by 0.009 eV (0.5%), and more held layers by 0.02 eV (1.2%), where the percentages are of those energies' mean size.", "method": "Plane-wave PAW DFT. rev-vdW-DF2 made the structures and vibrations, from starts that learned potentials proposed, and r²SCAN+rVV10, optB88-vdW and RPBE are single points on those structures. optB88-vdW is close kin to rev-vdW-DF2, so their agreement shows little, and RPBE has no dispersion, so it binds large fragments too weakly. A star marks what is adsorbed. Each fragment is alone in its cell on a clean face, where a film that grows is crowded and rough. Energies are electronic, with no zero-point energy unless they say so. The slab is Ir72, with its lowest 36 atoms held, in a cell of 1.09 nm² by 22.5 Å, with a dipole correction. Its k-mesh is 2×2 shifted for structures and 3×3 shifted for energies, which are extrapolated from a Gaussian smearing of 0.2 eV. Each energy had a search for lower electronic states. rev-vdW-DF2's also tested for a magnet, and the other methods have spin only where it found one. Free molecules and solids were relaxed in rev-vdW-DF2 too, in cells and meshes of their own, and each method has one cutoff for them and the slab. Atoms count as bonded within 1.22 times the sum of their covalent radii plus 0.1 Å, and hollows of different stacking aren't told apart. Wavenumbers are with the slab held still, so by the reduced mass the stretch of a bond to one of its atoms is too low, by up to about half where that atom is much the lighter.", "search": "The learned potential PET-MAD relaxed 112 starts, which were made by docking it at random sites. It then tried 64 changes to the lowest. Another learned potential relaxed 144 more starts. DFT relaxed 4 of the proposed structures.", "known_errors": ["Against 9 binding energies of H, O and small molecules on Ru, Rh and Ir, derived from measurements, the mean absolute error was 0.33 eV (29% of the mean size) in rev-vdW-DF2, 0.49 (43%) in r²SCAN+rVV10, 0.33 (29%) in optB88-vdW and 0.29 (25%) in RPBE. In rev-vdW-DF2, all of them were too strong. RPBE's error is mostly that of NH₃ and two alkanes, which it binds too weakly or not at all. In rev-vdW-DF2, 7 differences between them of over 0.2 eV (0.61 on average) were 25% off, and 100% had the right sign. So rev-vdW-DF2 missed our pass mark (0.2 eV and 25%, with differences under 50% off and 85% right in sign). Trends between faces are barely tested. No measured case had a halogen, a precursor or a large ligand, or was on Mo or a compound.", "In all 26 whole reactions that were checked against tabulated enthalpies (of metal halides, carbonyls and RuO₄), all four methods put the way from the gaseous precursor to the film too far uphill, by a mean 1.6 to 1.9 eV a molecule (47% to 57% of the mean size). Their spread doesn't show this error, and how it's shared among the steps is unknown.", "A random 75 early fragments were searched again, about three times as hard and from another seed. In rev-vdW-DF2 that found a state over 0.1 eV lower (3% of a mean formation energy) in 6 of them, by at most 0.8 eV. The larger ones among them had had about 50 to 65 starts on PET-MAD, where later ones have 112."], "first_starts_that_became_something_else_on_PET-MAD": {"IrO2* + O*": 8}, "adsorption_energy_eV": {"reaction": "IrO3(g) → IrO3*", "unpaired_electrons_in_the_gas": 1, "rev-vdW-DF2": -4.52, "r²SCAN+rVV10": -5.1, "optB88-vdW": -4.38, "RPBE": -2.98, "range": "2.12 eV, 50% of their mean size (0.72 eV without RPBE)", "signs": "agree"}, "formation_energy_eV": {"reaction": "Ir(solid) + 3 H2O(g) → IrO3* + 3 H2(g)", "rev-vdW-DF2": 2.09, "r²SCAN+rVV10": 2.12, "optB88-vdW": 1.92, "RPBE": 3.0, "range": "1.08 eV, 47% of their mean size (0.20 eV without RPBE)", "signs": "agree"}, "desorption": {"about": "Whole, by detailed balance with an ideal gas, assuming that every collision sticks with no barrier, on 15 sites a nm². It may react sooner. The adsorbate's atoms vibrate harmonically on a rigid slab, with imaginary modes and those under 50 cm⁻¹ raised to that, which understates the entropy of what is loosely bound.", "°C": [200, 300, 400], "rev-vdW-DF2_zero_point_change_on_adsorbing_eV": 0.03, "free_energy_of_adsorption_at_10_Pa_eV": {"rev-vdW-DF2": [-3.09, -2.81, -2.52], "r²SCAN+rVV10": [-3.68, -3.39, -3.11], "optB88-vdW": [-2.96, -2.67, -2.39], "RPBE": [-1.56, -1.27, -0.99]}, "log10_rate_constant_per_s": {"rev-vdW-DF2": [-29.2, -21.0, -15.3], "r²SCAN+rVV10": [-35.5, -26.1, -19.6], "optB88-vdW": [-27.8, -19.8, -14.3], "RPBE": [-12.9, -7.5, -3.8], "range": [22.6, 18.6, 15.8], "range_without_RPBE": [7.7, 6.3, 5.3]}}, "in_rev-vdW-DF2": {"bonded": "Ir to 5 Ir; O to 1 Ir (×3)", "bonds_to_the_slab_Å": {"Ir1–Ir(s)": [2.76, 2.76, 2.79, 2.79, 3.02], "O2–Ir(s)": [2.05], "O3–Ir(s)": [1.89], "O4–Ir(s)": [1.89]}, "own_bonds_Å": {"Ir1–O2": 1.81, "Ir1–O3": 1.95, "Ir1–O4": 1.95}, "bader_charge_e": -1.07, "bader_charges_e": {"Ir1": 1.09, "O2": -0.74, "O3": -0.71, "O4": -0.71}, "work_function_eV": {"clean": 5.53, "with_it": 5.79}, "d_band_centre_of_the_bonded_atoms_when_clean_eV": -2.1, "largest_move_of_a_slab_atom_Å": 0.12, "wavenumbers_cm-1": "54 61 111 117 164 227 365 429 474 578 597 673", "poses_and_their_eV_above_it_on_the_structures_mesh": [["Ir to 5 Ir; O to 1 Ir (×3)", 0.0], ["Ir to 3 Ir; O to 1 Ir (×2); O to 2 Ir", 0.28], ["Ir to 2 Ir; O to 1 Ir (×2); O to 2 Ir", 0.34]], "structure_Å": "Ir1 0.00 0.00 1.05; O2 1.14 1.39 1.28; O3 0.24 -1.81 1.74; O4 -1.83 -0.13 1.74; Ir(s) 1.20 -0.72 -1.36; Ir(s) -0.95 1.04 -1.36; Ir(s) 1.58 1.93 -0.65; Ir(s) -2.47 -0.75 0.08; Ir(s) -0.24 -2.58 0.08"}, "run_times": ["a search for a fragment's poses with the learned potential PET-MAD (76 atoms): 502 s on 16 vCPUs (Intel Xeon).", "relaxations with a learned potential, and not DFT (76 atoms): 23 s on one shared H100.", "rev-vdW-DF2 relaxation of a slab, 5 runs (72 to 76 atoms): 37 to 452 s each on 16 vCPUs (AMD EPYC, Intel Xeon).", "rev-vdW-DF2 single point on a slab, with a search for lower electronic states, 3 runs (72 to 76 atoms): 26 to 488 s each on 16 vCPUs (AMD EPYC).", "r²SCAN+rVV10 single point on a slab, with a search for lower electronic states, 2 runs (72 to 76 atoms): 165 to 358 s each on 16 vCPUs (AMD EPYC, Intel Xeon).", "optB88-vdW single point on a slab, with a search for lower electronic states, 2 runs (72 to 76 atoms): 40 to 64 s each on 16 vCPUs (AMD EPYC).", "RPBE single point on a slab, with a search for lower electronic states, 2 runs (72 to 76 atoms): 47 s each on 16 vCPUs (AMD EPYC, Intel Xeon).", "rev-vdW-DF2 force constants of an adsorbate by finite differences in the DFT code (76 atoms): 405 s on 16 vCPUs (AMD EPYC)."]}